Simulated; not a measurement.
{"material": "amorphous Mo₅₈Ti₁₆P₁₄Nb₁₂", "nominal_atomic_percent": {"Mo": 58.0, "Nb": 12.0, "P": 14.0, "Ti": 16.0}, "how_its_cells_were_made": "The learned potential PET-MAD-S 1.6 cooled 6 melts of about 100 atoms (starting temperature 2500 to 2600 K) at 28 to 29 K/ps, with its pressure corrected to DFT's, to 45% of their starting temperature, and then to 300 K in a few ps. VASP, in r²SCAN at one k-point, without spin, then relaxed each glass's atoms and volume at 0 K. So fast a quench leaves more disorder than a real glass has, and the composition may really crystallise or unmix.", "cells": 6, "density": {"method": "The volume that VASP's r²SCAN gave after the learned potential's quench.", "known_error": "Against 31 measured amorphous metals it was 3% high on average, and its root-mean-square error in a change was 9%.", "g_per_cm3": 8.25}, "resistivity": {"method": "Calculated by the Kubo–Greenwood formula, in r²SCAN without spin, by our plane-wave PAW DFT code, at 500 eV on a shifted 3×3×3 mesh. The formula's delta function is broadened to a half-width of 0.1 eV at 1/e of its height. The cells' conductivities are averaged over the axes and then over the cells. The structure is VASP's relaxed one, with no thermal motion, so the temperature enters only by the Fermi function. Spin–orbit coupling, localisation beyond the cell, and a real sample's impurities, voids and surfaces are left out.", "known_error": "It narrowly missed our bar on 93 measured amorphous metals with under 40% of Mn, Fe and Co. It was about 10% low on average, and the root-mean-square error of the logarithm was 26% (32% among films), against 53% for one constant. By a split made afterwards, the 71 that are based on transition metals give 21% against 28%, with 83% of clearly different pairs in the right order, where our bar is 85%. All ten that measure over 300 µΩ cm came out at 0.4 to 0.7 of that. Only one of the 93 held nitrogen, and none was a boride or phosphide of an early transition metal.", "numerical_tests": "In tests on other cells, a 4×4×4 mesh moved seven resistivities by −2 to +7%. In PBEsol, 200 atoms moved three glasses' by about 1%, and raised a better conductor's by 19%. Our own sum on VASP's matrix elements agreed within 3% in three cells, in r²SCAN and PBEsol.", "cautions": ["Some of these results are doubtful; see the notes after them."], "at_300_k_microohm_cm": 144.0, "its_standard_error_over_the_cells": 2.0, "by_cell_microohm_cm": {"1": 151.0, "2": 141.0, "3": 144.0, "4": 143.0, "5": 146.0, "6": 143.0}, "at_other_broadenings_microohm_cm": {"0.05 eV": 152.0, "0.2 eV": 139.0, "0.4 eV": 132.0}, "notes_on_the_results": {"cautions": ["In cells 2, 3 and 5, the program found no broadening at which the conductivity is level at 300 K.", "Among the checked alloys that were calculated at 100 to 200 µΩ cm, one constant did as well as this method (22%), so a small difference from another such alloy may not be real."]}}, "thermal_conductivity": {"method": "The electrons' part is from the same Kubo–Greenwood sums, in r²SCAN without spin, by our plane-wave PAW DFT code. The vibrations' part is by the harmonic theory of Allen and Feldman, in r²SCAN without spin, by our plane-wave PAW DFT code. That relaxed the atoms of cells 1 and 2 again, and found the force constants by perturbation theory, at 500 eV and Γ with the levels smeared by 0.2 eV. They were interpolated to 4×4×4 wavevectors, and the theory's delta function was given a standard deviation of 0.6 meV. The structure is frozen at every temperature. Anharmonicity and the long free paths of sound waves are left out.", "known_error": "It failed our check on 17 totals from laboratories, with a root-mean-square error of the logarithm of 44%, against 42% for a guess from one resistivity for all. Without one paper's three Fe–Sn films, whose values are indirect, those are 27 and 39%. By a split made afterwards, the seven non-magnetic ones, all bulk glasses of Zr or Pd, give 9 and 15%, but are too few to judge by. The electrons' part has the resistivity's error. In five non-magnetic glasses the vibrations' part was 0.4 to 0.8 of what the measured total leaves after the Wiedemann–Franz law. Only room temperature was compared.", "total_at_300_k_w_per_m_k": 5.82, "electrons_part_at_300_k_w_per_m_k": 5.12, "their_lorenz_number_v2_per_k2": 2.46e-08, "vibrations_part_at_300_k_w_per_m_k": 0.7, "total_by_temperature_w_per_m_k": {"100 K": 2.21, "150 K": 3.15, "200 K": 4.05, "250 K": 4.93, "300 K": 5.82, "400 K": 7.6, "500 K": 9.39, "600 K": 11.2}}, "thermopower": {"method": "The same Kubo–Greenwood sums, in r²SCAN without spin, by our plane-wave PAW DFT code.", "known_error": "It isn't converged in the mesh or the broadening, and halving or doubling that flipped its sign in about a third of 270 alloys. In three papers' nine glasses, eight of them based on Ca or Ga, its sign was right, and its root-mean-square error was 4 µV/K, against 6 for guessing zero. It didn't follow their changes with composition.", "at_300_k_microvolt_per_k": 0.6, "its_standard_error_over_the_cells": 2.0, "at_other_broadenings_microvolt_per_k": {"0.05 eV": 0.6, "0.2 eV": -0.1}}, "density_of_states": {"method": "Our sums over the same levels, in r²SCAN without spin, by our plane-wave PAW DFT code, each broadened by exp(−x²/s²) with s = 0.15 eV, and counting both spins.", "known_error": "It wasn't checked against measurements. A measured Sommerfeld coefficient is larger than the bare one, by the electrons' coupling to vibrations and spins.", "at_the_fermi_level_per_ev_and_atom": 0.74, "bare_sommerfeld_coefficient_mj_per_k2_and_mole_of_atoms": 1.7, "by_depth_below_the_fermi_level_per_ev_and_atom": {"0.5 eV": 0.87, "1 eV": 0.96, "1.5 eV": 1.03, "2 eV": 1.12, "2.5 eV": 1.13, "3 eV": 1.06, "3.5 eV": 0.93, "4 eV": 0.79, "4.5 eV": 0.35, "5 eV": 0.41, "5.5 eV": 0.46, "6 eV": 0.45, "6.5 eV": 0.34, "7 eV": 0.0, "7.5 eV": 0.0, "8 eV": 0.0}}, "thermodynamics": {"method": "Our harmonic sums over the modes of cells 1 and 2, in r²SCAN without spin, by our plane-wave PAW DFT code, at constant volume and with no part for electrons or spins.", "known_error": "They weren't checked against measurements. They leave out anharmonicity, expansion, the glass transition and the configurational entropy.", "heat_capacity_j_per_g_k": {"100 K": 0.18, "150 K": 0.237, "200 K": 0.266, "250 K": 0.282, "300 K": 0.291, "400 K": 0.302, "500 K": 0.307, "600 K": 0.31}, "vibrational_entropy_at_300_k_j_per_k_and_mole_of_atoms": 30.8, "zero_point_energy_mev_per_atom": 35.9}, "run_times": ["r²SCAN ground state and Kubo–Greenwood sums in our DFT code, 6 runs (100 atoms): 248 to 297 s each on 16 vCPUs (AMD EPYC).", "r²SCAN relaxation, perturbation theory and Allen–Feldman sums in our DFT code, 2 runs (100 atoms): 735 to 751 s each on 16 vCPUs (AMD EPYC)."]}